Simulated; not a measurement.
{"material": "amorphous SiO₂/largely crystalline HfO₂ with an oxide layer of 75% Gd and 25% Be", "family": "dipole layers between amorphous silica and largely crystalline hafnia", "design": {"dopant": "Be", "codopant": "Gd", "share": 75}, "added_cations_1e14_per_cm2": {"Be": 1.81, "Gd": 5.44}, "method": "Learned potentials made this structure. NEP89 quenched the two films, and PET-MAD relaxed them, and then, with every mass set to 25 u, melted the middle of the stack at 5000 K, held it at 3200 K for 4.5 ps, cooled it to 1400 K in 9 ps and then to 100 K, and relaxed it. r²SCAN in VASP at 420 eV (PAW, Γ point, dipole correction) then relaxed it for up to 12 steps, towards 0.12 eV/Å. Atoms tagged 0 stayed where the potentials put them, and those tagged 2 moved as one body. A threshold shift is the vacuum step of a blank, which is the same stack with a layer of HfO₂, less this stack's. The learned potential is poor for open 4f shells, so it melted Y in place of Gd, and only the DFT relaxation tells the two apart. There Gd is trivalent, with its 4f electrons held in the core, so their levels are left out of the gap. Our DFT code has no PAW file of Eu, Gd or Yb with 4f in the core, so VASP calculated these cells. The undoped ones are our DFT code's.", "check_against_measurements": "This method missed its check: for six elements, differences between mean shifts were 0.32 V off, where 0.25 was allowed and predicting no change gives 0.44. That supports a large change's direction, and not its size. The other quantities are unchecked. No measured shift was compared for Be. Measured with Gd alone, in other stacks: about −0.35 V from a cap of unknown dose, though +0.11 V without the gate's silicon overlayer (Caraveo-Frescas et al., Applied Physics Letters, 2012).", "limits": "There is no silicon channel, gate metal or fixed charge, and the layer was put at the interface by hand. The potentials have no explicit long-range electrostatics. PET-MAD's energies favour large dipoles more than r²SCAN's do, so it probably exaggerates differences between layers. The slab's free faces can set its gap. The melt's height is fixed by an assumed volume for each oxide, which the added thickness mostly repeats.", "note": "This is one small glass. Its step scatters from glass to glass by 0.6 to 1.2 V, depending on the layer, so only the mean of many is a prediction. A state's shares are of its weight inside VASP's PAW spheres, and another division would give other shares.", "zero_of_the_shifts": "The blank only adds HfO₂ to HfO₂, which should shift nothing, yet its vacuum step lies 0.26 ± 0.05 V from that of the stack with no layer, for an unknown cause. So the zero of these shifts is unsure by about that much, and those from the blank were mostly more negative than the measured ones.", "threshold_shift_of_all_cells_V": {"mean": -0.339, "standard_error": 0.062, "cells": 125, "mean_from_the_stack_with_no_layer": -0.072}, "r2SCAN": {"vacuum_step_hafnia_less_silica_eV": -1.679, "slab_gap_eV": 4.101, "highest_filled_state_shares": {"O": 0.93, "Si": 0.0, "Hf": 0.01, "Gd": 0.05, "Be": 0.0}, "lowest_empty_state_shares": {"O": 0.15, "Si": 0.0, "Hf": 0.85, "Gd": 0.0, "Be": 0.0}, "threshold_shift_V": -0.182, "largest_force_left_eV_per_angstrom": 0.374, "dopants": {"Be": {"effective_coordination_number": 3.32, "oxygen_bond_angstrom": 1.596, "share_of_its_oxygens_on_Si": 0.29, "share_of_its_oxygens_on_Hf": 0.86}, "Gd": {"effective_coordination_number": 4.81, "oxygen_bond_angstrom": 2.267, "share_of_its_oxygens_on_Si": 0.58, "share_of_its_oxygens_on_Hf": 0.42}}, "Si_O_Si_bridges": 41, "oxygens_on_one_Si": 14, "O_O_bonds": 0}, "structure_from_the_learned_potentials": {"cell_angstrom": [10.5, 10.5, 29.0], "elements": "O O O O Si O Si O O O O O Si O O Si Si Si O Si Si O O O Si O Si O O Si O O O Si O O O O O Si Si O O Si O O O O O Si Si O O O O O O Si Si O Si O O O Si Si O O Si O O Si O Hf Hf O O O O O O O O O O O O Hf O O Hf Hf O O O Hf Hf O O Hf O Hf Hf O Hf Hf Hf Hf O O Hf O Hf O O O O O O O O O O Hf O O O O Hf Hf Hf Hf O O O O Hf O Hf O O Hf O O Gd Gd O Gd O Be Gd O O O O O Be O O O Gd Gd O", "tags": "0100111100100001010001101111000100100000111011001000101111110001101011012121122222111221122212221112111211211122221211112111212221121222222121111111111111111111111", "positions_angstrom": [[7.958, 3.794, 7.785], [6.38, 8.706, 10.153], [5.118, 6.359, 5.485], [9.864, 5.05, 6.234], [2.887, 9.744, 9.698], [0.783, 2.897, 9.932], [3.151, 4.168, 11.245], [5.763, 10.02, 12.167], [9.252, 0.925, 7.936], [0.346, 1.408, 5.803], [4.734, 4.409, 11.748], [6.62, 9.999, 7.799], [1.799, 3.466, 8.747], [5.679, 4.941, 7.573], [5.818, 0.955, 5.626], [8.049, 6.438, 12.058], [1.825, 1.175, 6.481], [4.952, 9.006, 16.303], [1.164, 7.209, 6.692], [4.845, 2.131, 6.176], [5.746, 4.946, 5.941], [6.4, 3.656, 9.85], [6.402, 2.418, 12.23], [1.703, 10.051, 6.486], [1.394, 1.823, 10.977], [4.126, 7.886, 13.132], [9.728, 6.573, 14.598], [6.056, 4.634, 15.012], [5.318, 7.782, 7.814], [0.31, 5.913, 7.266], [3.46, 8.271, 6.14], [0.427, 1.308, 12.235], [8.858, 8.914, 8.965], [5.643, 9.071, 8.748], [3.213, 8.949, 11.099], [2.117, 8.838, 8.565], [7.311, 4.863, 5.476], [4.976, 3.59, 5.424], [1.847, 2.175, 7.769], [2.095, 8.552, 6.966], [9.522, 7.515, 9.576], [6.951, 7.332, 12.775], [7.553, 0.46, 10.058], [9.296, 1.217, 6.307], [8.842, 7.677, 15.356], [3.137, 3.86, 9.608], [4.357, 10.012, 9.066], [9.771, 6.56, 8.291], [8.404, 6.777, 10.518], [6.4, 3.652, 8.257], [5.002, 7.804, 6.214], [8.697, 2.614, 5.73], [0.34, 7.699, 10.446], [8.28, 0.032, 5.757], [10.126, 0.157, 10.289], [8.453, 9.85, 12.114], [2.343, 5.434, 11.73], [8.9, 0.013, 9.217], [7.069, 9.836, 11.168], [9.489, 6.521, 12.919], [6.719, 10.214, 6.161], [3.318, 1.574, 5.903], [5.481, 2.404, 7.686], [0.523, 9.344, 12.706], [10.064, 10.3, 11.895], [8.514, 4.124, 6.288], [2.216, 0.64, 10.19], [6.064, 8.851, 5.537], [6.283, 3.772, 11.445], [7.276, 4.937, 12.051], [1.253, 4.799, 7.998], [4.22, 9.292, 12.415], [6.116, 2.375, 21.752], [7.338, 0.838, 16.895], [7.58, 2.373, 23.145], [2.297, 0.35, 18.958], [2.018, 4.497, 16.451], [0.863, 5.875, 21.755], [0.863, 9.38, 21.752], [0.866, 2.378, 21.762], [8.838, 9.388, 21.554], [3.627, 7.629, 23.511], [4.696, 0.835, 19.945], [4.792, 7.522, 19.929], [9.471, 5.107, 15.155], [6.433, 4.121, 23.574], [3.59, 9.39, 21.555], [0.646, 0.528, 17.632], [4.789, 4.114, 20.004], [3.625, 4.127, 23.521], [5.003, 7.624, 22.045], [7.585, 5.872, 23.143], [4.18, 6.087, 17.76], [1.188, 7.628, 23.564], [8.841, 2.376, 21.562], [4.997, 0.626, 22.044], [5.832, 2.567, 19.19], [5.638, 10.371, 15.761], [3.499, 8.391, 15.979], [10.247, 0.628, 22.047], [3.963, 2.598, 18.065], [2.387, 6.613, 15.98], [3.672, 9.495, 19.48], [6.438, 7.623, 23.57], [3.175, 6.122, 19.485], [5.966, 7.142, 18.202], [7.585, 9.377, 23.141], [2.791, 2.356, 19.542], [3.631, 5.708, 14.87], [9.918, 0.528, 19.878], [2.335, 5.875, 23.141], [6.112, 9.375, 21.755], [2.334, 2.377, 23.149], [8.873, 4.127, 23.518], [1.266, 6.46, 17.946], [1.181, 0.625, 23.573], [2.19, 4.359, 19.49], [0.898, 2.416, 18.54], [0.141, 9.102, 18.07], [7.099, 5.59, 17.808], [8.872, 0.625, 23.519], [7.582, 7.521, 19.411], [10.059, 4.23, 19.997], [8.426, 5.469, 19.402], [6.43, 0.626, 23.57], [7.381, 1.144, 19.074], [3.623, 0.628, 23.517], [1.184, 4.129, 23.576], [10.25, 7.628, 22.042], [9.097, 2.371, 19.304], [8.954, 9.145, 19.282], [10.249, 4.125, 22.05], [7.962, 9.367, 17.373], [8.84, 5.878, 21.558], [8.877, 7.629, 23.511], [3.592, 5.873, 21.558], [2.334, 9.38, 23.139], [3.59, 2.38, 21.563], [4.997, 4.122, 22.049], [2.3, 7.997, 19.492], [6.114, 5.871, 21.759], [0.788, 4.434, 17.968], [10.1, 7.539, 19.873], [7.494, 3.735, 19.731], [2.179, 1.343, 14.054], [1.377, 7.348, 12.245], [3.945, 2.387, 14.699], [5.323, 6.054, 13.5], [0.875, 6.936, 14.653], [7.796, 8.298, 16.192], [4.289, 3.921, 16.165], [4.971, 9.16, 17.96], [1.368, 0.712, 15.891], [2.52, 2.709, 11.867], [9.275, 4.206, 17.798], [6.368, 2.687, 17.267], [0.832, 7.804, 18.815], [7.534, 1.761, 15.171], [9.28, 1.406, 17.382], [3.658, 0.039, 13.268], [7.832, 4.008, 15.965], [5.686, 1.324, 13.911], [6.178, 7.849, 16.204]]}, "structure_after_r2SCAN": {"cell_angstrom": [10.5, 10.5, 29.0], "elements": "O O O O Si O Si O O O O O Si O O Si Si Si O Si Si O O O Si O Si O O Si O O O Si O O O O O Si Si O O Si O O O O O Si Si O O O O O O Si Si O Si O O O Si Si O O Si O O Si O Hf Hf O O O O O O O O O O O O Hf O O Hf Hf O O O Hf Hf O O Hf O Hf Hf O Hf Hf Hf Hf O O Hf O Hf O O O O O O O O O O Hf O O O O Hf Hf Hf Hf O O O O Hf O Hf O O Hf O O Gd Gd O Gd O Be Gd O O O O O Be O O O Gd Gd O", "tags": "0100111100100001010001101111000100100000111011001000101111110001101011012121122222111221122212221112111211211122221211112111212221121222222121111111111111111111111", "positions_angstrom": [[7.958, 3.794, 7.785], [6.386, 8.703, 10.141], [5.118, 6.359, 5.485], [9.864, 5.05, 6.234], [2.888, 9.721, 9.7], [0.758, 2.887, 9.902], [3.105, 4.12, 11.245], [5.709, 9.944, 12.166], [9.252, 0.925, 7.936], [0.346, 1.408, 5.803], [4.684, 4.318, 11.744], [6.62, 9.999, 7.799], [1.799, 3.466, 8.747], [5.679, 4.941, 7.573], [5.818, 0.955, 5.626], [7.909, 6.356, 11.974], [1.825, 1.175, 6.481], [4.574, 8.772, 16.158], [1.164, 7.209, 6.692], [4.845, 2.131, 6.176], [5.746, 4.946, 5.941], [6.375, 3.632, 9.838], [6.322, 2.288, 12.146], [1.703, 10.051, 6.486], [1.354, 1.805, 10.949], [4.041, 7.813, 13.153], [9.471, 6.236, 14.515], [5.788, 4.215, 14.834], [5.318, 7.782, 7.814], [0.31, 5.913, 7.266], [3.46, 8.271, 6.14], [0.327, 1.325, 12.182], [8.858, 8.914, 8.965], [5.643, 9.071, 8.748], [3.221, 8.86, 11.05], [2.117, 8.838, 8.565], [7.311, 4.863, 5.476], [4.976, 3.59, 5.424], [1.847, 2.175, 7.769], [2.095, 8.552, 6.966], [9.454, 7.493, 9.577], [6.798, 7.233, 12.695], [7.54, 0.461, 10.071], [9.296, 1.217, 6.307], [8.452, 7.186, 15.33], [3.127, 3.867, 9.604], [4.357, 10.012, 9.066], [9.771, 6.56, 8.291], [8.301, 6.722, 10.449], [6.4, 3.652, 8.257], [5.002, 7.804, 6.214], [8.697, 2.614, 5.73], [0.222, 7.694, 10.527], [8.28, 0.032, 5.757], [10.116, 0.129, 10.27], [8.436, 9.806, 12.096], [2.323, 5.403, 11.746], [8.874, 0.01, 9.208], [7.036, 9.829, 11.173], [9.334, 6.418, 12.849], [6.719, 10.214, 6.161], [3.318, 1.574, 5.903], [5.481, 2.404, 7.686], [0.526, 9.416, 12.756], [10.029, 10.289, 11.872], [8.514, 4.124, 6.288], [2.19, 0.598, 10.21], [6.064, 8.851, 5.537], [6.226, 3.682, 11.427], [7.22, 4.833, 12.026], [1.253, 4.799, 7.998], [4.173, 9.19, 12.385], [5.572, 2.038, 21.602], [6.976, 0.529, 16.727], [7.037, 2.036, 22.995], [1.846, 0.138, 18.877], [1.631, 4.302, 16.371], [0.319, 5.538, 21.606], [0.319, 9.043, 21.602], [0.322, 2.041, 21.612], [8.295, 9.051, 21.404], [3.083, 7.292, 23.361], [4.27, 0.484, 19.822], [4.26, 7.232, 19.792], [9.234, 4.704, 14.855], [5.889, 3.784, 23.424], [3.046, 9.052, 21.406], [0.219, 0.284, 17.588], [4.246, 3.596, 19.871], [3.081, 3.79, 23.372], [4.459, 7.286, 21.896], [7.042, 5.535, 22.994], [3.588, 5.918, 17.636], [0.644, 7.291, 23.414], [8.297, 2.039, 21.413], [4.453, 0.288, 21.894], [5.399, 2.154, 19.009], [5.315, 10.114, 15.634], [3.106, 8.193, 15.832], [9.703, 0.291, 21.897], [3.55, 2.229, 17.891], [2.111, 6.354, 15.971], [3.2, 9.265, 19.331], [5.894, 7.286, 23.42], [2.578, 5.961, 19.357], [5.43, 6.868, 18.087], [7.042, 9.04, 22.991], [2.38, 2.19, 19.387], [3.39, 5.539, 14.831], [9.462, 0.207, 19.763], [1.791, 5.538, 22.991], [5.569, 9.038, 21.606], [1.79, 2.04, 23.0], [8.329, 3.79, 23.368], [0.854, 6.225, 17.908], [0.637, 0.288, 23.423], [1.711, 4.146, 19.357], [0.468, 2.207, 18.383], [-0.347, 8.866, 17.976], [6.329, 5.181, 17.848], [8.328, 0.288, 23.369], [7.098, 7.241, 19.181], [9.503, 3.851, 19.824], [7.876, 5.174, 19.221], [5.886, 0.288, 23.42], [6.942, 0.707, 18.924], [3.079, 0.291, 23.368], [0.641, 3.792, 23.426], [9.706, 7.291, 21.892], [8.628, 2.001, 19.261], [8.452, 8.854, 19.133], [9.705, 3.788, 21.9], [7.594, 9.077, 17.183], [8.296, 5.541, 21.408], [8.333, 7.292, 23.362], [3.049, 5.536, 21.408], [1.79, 9.043, 22.99], [3.046, 2.043, 21.414], [4.454, 3.785, 21.899], [1.774, 7.837, 19.38], [5.57, 5.534, 21.609], [0.333, 4.219, 17.831], [9.592, 7.264, 19.748], [7.04, 3.329, 19.467], [1.837, 0.984, 14.021], [1.258, 7.26, 12.326], [3.539, 2.184, 14.641], [5.165, 5.92, 13.502], [0.571, 6.694, 14.669], [7.426, 7.94, 16.082], [3.963, 3.665, 16.095], [4.524, 8.899, 17.824], [0.987, 0.392, 15.883], [2.48, 2.672, 11.823], [8.869, 4.557, 17.569], [5.967, 2.299, 17.088], [0.322, 7.579, 18.705], [7.304, 1.449, 15.039], [8.859, 1.284, 17.298], [3.536, -0.072, 13.189], [7.59, 3.645, 15.798], [5.377, 1.299, 13.82], [5.767, 7.552, 16.086]]}, "run_times": ["melt and quench of 2 cells with the learned potential PET-MAD, 64 runs (163 atoms): 2,070 to 7,181 s each on 4 vCPUs (AMD EPYC, Intel Xeon).", "r²SCAN relaxation in VASP, 127 runs (163 atoms): 736 to 7,932 s each on 16 vCPUs (AMD EPYC, Intel Xeon).", "HSE06 single point in VASP, 4 runs (163 atoms): 1,262 to 3,246 s each on 16 vCPUs (AMD EPYC)."]}